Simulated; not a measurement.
{"material": "amorphous Sr₀.₈Mg₀.₂O₁ on GaN", "family": "amorphous insulators on GaN and silicon carbide", "design": {"channel": "GaN", "host": "Sr", "guest": "Mg", "share": 0.2, "nitrogen": 0}, "what": "one periodic stack of amorphous Sr₀.₈Mg₀.₂O₁ and GaN(0001), with two interfaces", "formula": "Ga120Mg11Sr44H18N120O64", "method": "Quenched from the melt with the learned potential PET-MAD, and partly relaxed in r²SCAN with the channel's inner planes held. The barriers use this stack's line-up, HSE06 edges for the channel, and dielectric-dependent PBE0 edges for the vibrating glass. The channel is two mirrored halves, whose backs are capped with hydrogen and face each other across a gap.", "check_against_measurements": {"summary": "Barriers for holes were compared with 18 photoemission values from three groups, mostly of simple oxides on GaN. A change of insulator within one group's values was 0.63 eV off, against 1.03 eV for predicting no change, but among the metal oxides alone it was hardly better than predicting no change. Barriers for electrons failed the same check (1.6 eV off, no better than no change), and oxynitrides, the interface's own dipole and the other properties are unchecked.", "properties": {"barrier for holes": {"bar": "missed, with an error in a change of 0.63 eV, where 0.5 was allowed and predicting no change gives 1.03", "least_change_taken_as_resolved": "0.65 eV"}}, "failed": {"barrier for electrons": "an error in a change of 1.63 eV, against a bar of 0.50 and 1.60 for predicting no change"}}, "known_limit": "Against 12 measured cases on GaN and SiC, ten of this method's conduction edges were within about 0.8 eV, as often high as low. MgO's was about 3 eV too low, and that of an oxide of Al and Ti 1.5 eV too high. So a change in the barrier for electrons between insulators was no better than predicting none.", "caveats": ["By our own rule, a cell is partly crystallised if its cations' strongest Bragg peak is over half a perfect crystal's. Glassy ones have 0.15 to 0.4 of it, and some lie between.", "The hybrid's gaps of these glasses can miss those of real films by about 2 eV either way. Silica's is 9.9 eV against a measured 8.9 (Afanas'ev and Stesmans, 2000), and MgO's barriers on GaN are 2.3 eV for holes and 0.1 for electrons, against a measured 1.2 and 2.8 (Supardan and colleagues, 2019)."], "quench_ps": 13.8, "partly_crystallised": false, "strongest_bragg_peak_of_the_cations": 0.399, "barriers_ev": {"electrons": 0.947, "holes": 0.478}, "r2scan_gap_at_one_k_point_ev": 1.895, "largest_force_left_ev_angstrom": 0.232, "structure_from_learned_potential": {"lattice_angstrom": [[9.567, 5.524, 0.0], [-9.567, 5.524, 0.0], [0.0, 0.0, 51.418]], "sites_fractional": [["Ga", 0.0025, 0.5037, 0.5386], ["Ga", 0.1729, 0.847, 0.547], ["Ga", 0.996, 0.9947, 0.5474], ["Ga", 0.1721, 0.3317, 0.5493], ["Ga", 0.3219, 0.6624, 0.5477], ["Ga", 0.3323, 0.1679, 0.536], ["Ga", 0.5029, 0.5109, 0.5463], ["Ga", 0.6661, 0.8322, 0.5403], ["Ga", 0.5068, 0.0041, 0.5483], ["Ga", 0.6589, 0.3292, 0.5482], ["Ga", 0.842, 0.6677, 0.5469], ["Ga", 0.8366, 0.1735, 0.5493], ["N", 0.1652, 0.6763, 0.5323], ["N", 0.3427, 0.0044, 0.5321], ["N", 0.1611, 0.163, 0.5328], ["N", 0.33, 0.5001, 0.5339], ["N", 0.4953, 0.8293, 0.5344], ["N", 0.4993, 0.3402, 0.5329], ["N", 0.6766, 0.6704, 0.5325], ["N", 0.8324, 0.0046, 0.5341], ["N", 0.6712, 0.1703, 0.5343], ["N", 0.8283, 0.4942, 0.5334], ["N", 0.0024, 0.8354, 0.5329], ["N", 0.0066, 0.3358, 0.5342], ["Ga", 0.1684, 0.6697, 0.4945], ["Ga", 0.3345, 0.9976, 0.4943], ["Ga", 0.1629, 0.1663, 0.4946], ["Ga", 0.3322, 0.4996, 0.4961], ["Ga", 0.4978, 0.8327, 0.4955], ["Ga", 0.5031, 0.337, 0.4945], ["Ga", 0.6683, 0.6663, 0.4946], ["Ga", 0.8346, 0.0022, 0.4954], ["Ga", 0.6676, 0.1672, 0.4964], ["Ga", 0.8308, 0.4992, 0.4949], ["Ga", 0.0004, 0.8336, 0.4956], ["Ga", 0.0008, 0.3313, 0.4954], ["N", 0.0, 0.5, 0.4827], ["N", 0.1667, 0.8333, 0.4827], ["N", 0.0, 0.0, 0.4827], ["N", 0.1667, 0.3333, 0.4827], ["N", 0.3333, 0.6667, 0.4827], ["N", 0.3333, 0.1667, 0.4827], ["N", 0.5, 0.5, 0.4827], ["N", 0.6667, 0.8333, 0.4827], ["N", 0.5, 0.0, 0.4827], ["N", 0.6667, 0.3333, 0.4827], ["N", 0.8333, 0.6667, 0.4827], ["N", 0.8333, 0.1667, 0.4827], ["Ga", 0.0, 0.5, 0.4447], ["Ga", 0.1667, 0.8333, 0.4447], ["Ga", 0.0, 0.0, 0.4447], ["Ga", 0.1667, 0.3333, 0.4447], ["Ga", 0.3333, 0.6667, 0.4447], ["Ga", 0.3333, 0.1667, 0.4447], ["Ga", 0.5, 0.5, 0.4447], ["Ga", 0.6667, 0.8333, 0.4447], ["Ga", 0.5, 0.0, 0.4447], ["Ga", 0.6667, 0.3333, 0.4447], ["Ga", 0.8333, 0.6667, 0.4447], ["Ga", 0.8333, 0.1667, 0.4447], ["N", 0.1667, 0.6667, 0.4322], ["N", 0.3333, 1.0, 0.4322], ["N", 0.1667, 0.1667, 0.4322], ["N", 0.3333, 0.5, 0.4322], ["N", 0.5, 0.8333, 0.4322], ["N", 0.5, 0.3333, 0.4322], ["N", 0.6667, 0.6667, 0.4322], ["N", 0.8333, 1.0, 0.4322], ["N", 0.6667, 0.1667, 0.4322], ["N", 0.8333, 0.5, 0.4322], ["N", 0.0, 0.8333, 0.4322], ["N", 1.0, 0.3333, 0.4322], ["Ga", 0.1667, 0.6667, 0.3941], ["Ga", 0.3333, 1.0, 0.3941], ["Ga", 0.1667, 0.1667, 0.3941], ["Ga", 0.3333, 0.5, 0.3941], ["Ga", 0.5, 0.8333, 0.3941], ["Ga", 0.5, 0.3333, 0.3941], ["Ga", 0.6667, 0.6667, 0.3941], ["Ga", 0.8333, 1.0, 0.3941], ["Ga", 0.6667, 0.1667, 0.3941], ["Ga", 0.8333, 0.5, 0.3941], ["Ga", 0.0, 0.8333, 0.3941], ["Ga", 1.0, 0.3333, 0.3941], ["N", 0.0, 0.5, 0.3817], ["N", 0.1667, 0.8333, 0.3817], ["N", 0.0, 0.0, 0.3817], ["N", 0.1667, 0.3333, 0.3817], ["N", 0.3333, 0.6667, 0.3817], ["N", 0.3333, 0.1667, 0.3817], ["N", 0.5, 0.5, 0.3817], ["N", 0.6667, 0.8333, 0.3817], ["N", 0.5, 0.0, 0.3817], ["N", 0.6667, 0.3333, 0.3817], ["N", 0.8333, 0.6667, 0.3817], ["N", 0.8333, 0.1667, 0.3817], ["Ga", 0.0, 0.5, 0.3436], ["Ga", 0.1667, 0.8333, 0.3436], ["Ga", 0.0, 0.0, 0.3436], ["Ga", 0.1667, 0.3333, 0.3436], ["Ga", 0.3333, 0.6667, 0.3436], ["Ga", 0.3333, 0.1667, 0.3436], ["Ga", 0.5, 0.5, 0.3436], ["Ga", 0.6667, 0.8333, 0.3436], ["Ga", 0.5, 0.0, 0.3436], ["Ga", 0.6667, 0.3333, 0.3436], ["Ga", 0.8333, 0.6667, 0.3436], ["Ga", 0.8333, 0.1667, 0.3436], ["N", 0.1667, 0.6667, 0.3312], ["N", 0.3333, 1.0, 0.3312], ["N", 0.1667, 0.1667, 0.3312], ["N", 0.3333, 0.5, 0.3312], ["N", 0.5, 0.8333, 0.3312], ["N", 0.5, 0.3333, 0.3312], ["N", 0.6667, 0.6667, 0.3312], ["N", 0.8333, 1.0, 0.3312], ["N", 0.6667, 0.1667, 0.3312], ["N", 0.8333, 0.5, 0.3312], ["N", 0.0, 0.8333, 0.3312], ["N", 1.0, 0.3333, 0.3312], ["H", 0.3333, 1.0, 0.3113], ["H", 0.1667, 0.1667, 0.3113], ["H", 0.3333, 0.5, 0.3113], ["H", 0.5, 0.8333, 0.3113], ["H", 0.6667, 0.6667, 0.3113], ["H", 0.6667, 0.1667, 0.3113], ["H", 0.8333, 0.5, 0.3113], ["H", 0.0, 0.8333, 0.3113], ["H", 1.0, 0.3333, 0.3113], ["Ga", 0.0127, 0.5103, 0.0022], ["Ga", 0.1473, 0.8217, 0.0007], ["Ga", 0.0012, 0.0044, 0.9975], ["Ga", 0.1656, 0.3515, 0.0005], ["Ga", 0.3199, 0.65, 0.0016], ["Ga", 0.3301, 0.1773, 0.9984], ["Ga", 0.5074, 0.4977, 0.0079], ["Ga", 0.6599, 0.8169, 0.9955], ["Ga", 0.4775, 0.9826, 0.9967], ["Ga", 0.6688, 0.326, 0.9996], ["Ga", 0.8535, 0.6625, 0.0028], ["Ga", 0.8271, 0.1618, 0.9986], ["N", 0.1718, 0.6744, 0.0151], ["N", 0.3188, 0.9986, 0.0102], ["N", 0.1621, 0.1768, 0.0111], ["N", 0.3417, 0.4983, 0.0145], ["N", 0.4935, 0.8217, 0.0099], ["N", 0.5041, 0.3291, 0.0135], ["N", 0.6786, 0.6631, 0.0123], ["N", 0.8258, 0.9912, 0.0098], ["N", 0.6525, 0.1508, 0.011], ["N", 0.8341, 0.4895, 0.0139], ["N", 0.9974, 0.8421, 0.0143], ["N", 0.9924, 0.3316, 0.0131], ["Ga", 0.1672, 0.6681, 0.0521], ["Ga", 0.3319, 0.9999, 0.0493], ["Ga", 0.1655, 0.1674, 0.0496], ["Ga", 0.3327, 0.4994, 0.0523], ["Ga", 0.5003, 0.833, 0.0491], ["Ga", 0.5006, 0.3303, 0.0515], ["Ga", 0.6704, 0.6695, 0.051], ["Ga", 0.8327, 0.9986, 0.0488], ["Ga", 0.6649, 0.1638, 0.0494], ["Ga", 0.8327, 0.4978, 0.0513], ["Ga", 0.0007, 0.8359, 0.0514], ["Ga", 0.9981, 0.3321, 0.0507], ["N", 0.0, 0.5, 0.063], ["N", 0.1667, 0.8333, 0.063], ["N", 0.0, 0.0, 0.063], ["N", 0.1667, 0.3333, 0.063], ["N", 0.3333, 0.6667, 0.063], ["N", 0.3333, 0.1667, 0.063], ["N", 0.5, 0.5, 0.063], ["N", 0.6667, 0.8333, 0.063], ["N", 0.5, 0.0, 0.063], ["N", 0.6667, 0.3333, 0.063], ["N", 0.8333, 0.6667, 0.063], ["N", 0.8333, 0.1667, 0.063], ["Ga", 0.0, 0.5, 0.101], ["Ga", 0.1667, 0.8333, 0.101], ["Ga", 0.0, 0.0, 0.101], ["Ga", 0.1667, 0.3333, 0.101], ["Ga", 0.3333, 0.6667, 0.101], ["Ga", 0.3333, 0.1667, 0.101], ["Ga", 0.5, 0.5, 0.101], ["Ga", 0.6667, 0.8333, 0.101], ["Ga", 0.5, 0.0, 0.101], ["Ga", 0.6667, 0.3333, 0.101], ["Ga", 0.8333, 0.6667, 0.101], ["Ga", 0.8333, 0.1667, 0.101], ["N", 0.1667, 0.6667, 0.1135], ["N", 0.3333, 1.0, 0.1135], ["N", 0.1667, 0.1667, 0.1135], ["N", 0.3333, 0.5, 0.1135], ["N", 0.5, 0.8333, 0.1135], ["N", 0.5, 0.3333, 0.1135], ["N", 0.6667, 0.6667, 0.1135], ["N", 0.8333, 1.0, 0.1135], ["N", 0.6667, 0.1667, 0.1135], ["N", 0.8333, 0.5, 0.1135], ["N", 0.0, 0.8333, 0.1135], ["N", 1.0, 0.3333, 0.1135], ["Ga", 0.1667, 0.6667, 0.1515], ["Ga", 0.3333, 1.0, 0.1515], ["Ga", 0.1667, 0.1667, 0.1515], ["Ga", 0.3333, 0.5, 0.1515], ["Ga", 0.5, 0.8333, 0.1515], ["Ga", 0.5, 0.3333, 0.1515], ["Ga", 0.6667, 0.6667, 0.1515], ["Ga", 0.8333, 1.0, 0.1515], ["Ga", 0.6667, 0.1667, 0.1515], ["Ga", 0.8333, 0.5, 0.1515], ["Ga", 0.0, 0.8333, 0.1515], ["Ga", 1.0, 0.3333, 0.1515], ["N", 0.0, 0.5, 0.164], ["N", 0.1667, 0.8333, 0.164], ["N", 0.0, 0.0, 0.164], ["N", 0.1667, 0.3333, 0.164], ["N", 0.3333, 0.6667, 0.164], ["N", 0.3333, 0.1667, 0.164], ["N", 0.5, 0.5, 0.164], ["N", 0.6667, 0.8333, 0.164], ["N", 0.5, 0.0, 0.164], ["N", 0.6667, 0.3333, 0.164], ["N", 0.8333, 0.6667, 0.164], ["N", 0.8333, 0.1667, 0.164], ["Ga", 0.0, 0.5, 0.202], ["Ga", 0.1667, 0.8333, 0.202], ["Ga", 0.0, 0.0, 0.202], ["Ga", 0.1667, 0.3333, 0.202], ["Ga", 0.3333, 0.6667, 0.202], ["Ga", 0.3333, 0.1667, 0.202], ["Ga", 0.5, 0.5, 0.202], ["Ga", 0.6667, 0.8333, 0.202], ["Ga", 0.5, 0.0, 0.202], ["Ga", 0.6667, 0.3333, 0.202], ["Ga", 0.8333, 0.6667, 0.202], ["Ga", 0.8333, 0.1667, 0.202], ["N", 0.1667, 0.6667, 0.2145], ["N", 0.3333, 1.0, 0.2145], ["N", 0.1667, 0.1667, 0.2145], ["N", 0.3333, 0.5, 0.2145], ["N", 0.5, 0.8333, 0.2145], ["N", 0.5, 0.3333, 0.2145], ["N", 0.6667, 0.6667, 0.2145], ["N", 0.8333, 1.0, 0.2145], ["N", 0.6667, 0.1667, 0.2145], ["N", 0.8333, 0.5, 0.2145], ["N", 0.0, 0.8333, 0.2145], ["N", 1.0, 0.3333, 0.2145], ["H", 0.3333, 1.0, 0.2343], ["H", 0.1667, 0.1667, 0.2343], ["H", 0.3333, 0.5, 0.2343], ["H", 0.5, 0.8333, 0.2343], ["H", 0.6667, 0.6667, 0.2343], ["H", 0.6667, 0.1667, 0.2343], ["H", 0.8333, 0.5, 0.2343], ["H", 0.0, 0.8333, 0.2343], ["H", 1.0, 0.3333, 0.2343], ["O", 0.7453, 0.1324, 0.6595], ["Sr", 0.0777, 0.5065, 0.8203], ["O", 0.5151, 0.0068, 0.5829], ["Sr", 0.3453, 0.5249, 0.6073], ["O", 0.3749, 0.2453, 0.8225], ["O", 0.1259, 0.5865, 0.9122], ["Sr", 0.9982, 0.5267, 0.609], ["Sr", 0.6304, 0.13, 0.9403], ["O", 0.7814, 0.4247, 0.6353], ["Sr", 0.3681, 0.1734, 0.599], ["Sr", 0.2426, 0.3108, 0.716], ["O", 0.0289, 0.9928, 0.9623], ["Sr", 0.8018, 0.7852, 0.8341], ["Mg", 0.8457, 0.0307, 0.6586], ["O", 0.3678, 0.526, 0.8814], ["O", 0.3643, 0.196, 0.697], ["O", 0.2111, 0.9493, 0.8043], ["Sr", 0.2626, 0.0736, 0.9349], ["Sr", 0.2245, 0.6407, 0.7196], ["Sr", 0.9866, 0.8611, 0.7759], ["O", 0.1389, 0.4858, 0.6379], ["O", 0.6456, 0.1741, 0.8517], ["Sr", 0.9281, 0.4755, 0.7557], ["Mg", 0.5559, 0.8179, 0.811], ["O", 0.4805, 0.8421, 0.8991], ["Sr", 0.4264, 0.5098, 0.8337], ["O", 0.7618, 0.2617, 0.734], ["O", 0.0393, 0.8751, 0.6965], ["O", 0.1853, 0.2953, 0.5837], ["Sr", 0.4143, 0.0322, 0.8366], ["O", 0.7449, 0.8764, 0.795], ["Sr", 0.0849, 0.3869, 0.8811], ["Sr", 0.2817, 0.9762, 0.7205], ["Mg", 0.3068, 0.1338, 0.7868], ["O", 0.4458, 0.8504, 0.7411], ["O", 0.134, 0.1512, 0.7776], ["O", 0.038, 0.8793, 0.8578], ["O", 0.4429, 0.7256, 0.6432], ["O", 0.9599, 0.5527, 0.7092], ["O", 0.0515, 0.7593, 0.6296], ["Sr", 0.5369, 0.2889, 0.6603], ["O", 0.2331, 0.7455, 0.8467], ["O", 0.9963, 0.675, 0.9762], ["O", 0.8973, 0.0447, 0.8516], ["Sr", 0.8494, 0.7748, 0.9423], ["Sr", 0.959, 0.1256, 0.932], ["Mg", 0.8972, 0.9272, 0.7061], ["O", 0.7916, 0.5647, 0.9172], ["Sr", 0.115, 0.1378, 0.8256], ["O", 0.1078, 0.7631, 0.7498], ["Sr", 0.1919, 0.3123, 0.6529], ["Sr", 0.6011, 0.7349, 0.7529], ["Mg", 0.0164, 0.8345, 0.5973], ["O", 0.8328, 0.2369, 0.9086], ["O", 0.8403, 0.795, 0.7374], ["O", 0.6337, 0.7433, 0.9624], ["O", 0.6469, 0.5338, 0.8547], ["O", 0.8625, 0.3248, 0.7949], ["O", 0.2765, 0.7981, 0.682], ["O", 0.4558, 0.4856, 0.7421], ["Sr", 0.3599, 0.2949, 0.8779], ["Sr", 0.6708, 0.5212, 0.6072], ["O", 0.564, 0.7734, 0.8483], ["O", 0.8346, 0.9027, 0.9051], ["Sr", 0.8917, 0.6112, 0.6675], ["O", 0.2803, 0.5028, 0.6882], ["O", 0.1427, 0.1495, 0.8995], ["O", 0.4259, 0.9448, 0.9619], ["O", 0.4168, 0.1427, 0.757], ["Mg", 0.3808, 0.7231, 0.869], ["Sr", 0.3053, 0.8067, 0.7799], ["Sr", 0.6214, 0.6747, 0.8888], ["O", 0.4818, 0.2419, 0.9107], ["Sr", 0.3371, 0.8412, 0.6091], ["O", 0.4212, 0.0623, 0.6359], ["O", 0.0077, 0.1019, 0.6365], ["O", 0.9322, 0.671, 0.8106], ["Sr", 0.3483, 0.7162, 0.9347], ["O", 0.658, 0.4997, 0.6861], ["O", 0.7386, 0.8702, 0.6812], ["Mg", 0.988, 0.9934, 0.8795], ["O", 0.6158, 0.3171, 0.5826], ["Sr", 0.5914, 0.0853, 0.7603], ["Sr", 0.1868, 0.9464, 0.659], ["Sr", 0.882, 0.3004, 0.6935], ["O", 0.3549, 0.2463, 0.9655], ["Sr", 0.7444, 0.4272, 0.8244], ["O", 0.8801, 0.6555, 0.5811], ["Sr", 0.7762, 0.1216, 0.8207], ["Sr", 0.5277, 0.9299, 0.6704], ["Sr", 0.9486, 0.1816, 0.7548], ["O", 0.529, 0.5666, 0.5793], ["O", 0.9328, 0.4638, 0.8572], ["Sr", 0.2923, 0.4217, 0.7761], ["O", 0.8701, 0.1996, 0.5842], ["Sr", 0.7005, 0.0144, 0.88], ["O", 0.1999, 0.9092, 0.5805], ["O", 0.1711, 0.3704, 0.8354], ["Sr", 0.7161, 0.3512, 0.8849], ["O", 0.1175, 0.4262, 0.7506], ["O", 0.9745, 0.9742, 0.5823], ["Sr", 0.6891, 0.1813, 0.6136], ["O", 0.6889, 0.3458, 0.9645], ["O", 0.9821, 0.1421, 0.7096], ["O", 0.4157, 0.3659, 0.6321], ["O", 0.4069, 0.6471, 0.7955], ["O", 0.8446, 0.187, 0.9639], ["O", 0.5271, 0.9742, 0.8036], ["Mg", 0.0026, 0.1443, 0.5991], ["Sr", 0.5587, 0.4216, 0.9423], ["Sr", 0.569, 0.3614, 0.7256], ["O", 0.2533, 0.6373, 0.5806], ["Mg", 0.1037, 0.8059, 0.8298], ["O", 0.1834, 0.5093, 0.9768], ["Sr", 0.0219, 0.6721, 0.8823], ["Mg", 0.9673, 0.7273, 0.7219], ["Sr", 0.5457, 0.6278, 0.6772], ["Sr", 0.93, 0.4626, 0.9415], ["Mg", 0.2624, 0.631, 0.6617]]}, "structure_after_r2scan": {"lattice_angstrom": [[9.567, 5.524, 0.0], [-9.567, 5.524, 0.0], [0.0, 0.0, 51.418]], "sites_fractional": [["Ga", 0.0022, 0.5025, 0.5393], ["Ga", 0.1731, 0.8456, 0.5464], ["Ga", 0.9963, 0.9943, 0.5471], ["Ga", 0.1726, 0.3319, 0.5491], ["Ga", 0.3211, 0.6629, 0.5475], ["Ga", 0.3316, 0.1621, 0.5371], ["Ga", 0.4995, 0.5039, 0.5463], ["Ga", 0.6666, 0.8343, 0.5406], ["Ga", 0.51, 0.0022, 0.5477], ["Ga", 0.6602, 0.3285, 0.548], ["Ga", 0.8441, 0.6681, 0.5465], ["Ga", 0.8368, 0.1734, 0.5494], ["N", 0.1643, 0.6747, 0.5321], ["N", 0.3449, 0.002, 0.5317], ["N", 0.1628, 0.1626, 0.533], ["N", 0.3307, 0.5007, 0.5339], ["N", 0.495, 0.8268, 0.5336], ["N", 0.4982, 0.3353, 0.5327], ["N", 0.6739, 0.6689, 0.5338], ["N", 0.8332, 0.0047, 0.5339], ["N", 0.6726, 0.1705, 0.5339], ["N", 0.829, 0.4943, 0.5332], ["N", 0.0027, 0.8355, 0.5324], ["N", 0.0072, 0.3357, 0.534], ["Ga", 0.168, 0.6693, 0.4946], ["Ga", 0.335, 0.9979, 0.4943], ["Ga", 0.1637, 0.1664, 0.4949], ["Ga", 0.3322, 0.4999, 0.4962], ["Ga", 0.4977, 0.8323, 0.4954], ["Ga", 0.5022, 0.3357, 0.4947], ["Ga", 0.668, 0.6661, 0.4953], ["Ga", 0.8346, 0.0024, 0.4955], ["Ga", 0.6679, 0.1673, 0.4964], ["Ga", 0.831, 0.499, 0.4951], ["Ga", 0.0005, 0.8338, 0.4954], ["Ga", 0.0009, 0.3315, 0.4956], ["N", 0.0, 0.5, 0.4827], ["N", 0.1667, 0.8333, 0.4827], ["N", 0.0, 0.0, 0.4827], ["N", 0.1667, 0.3333, 0.4827], ["N", 0.3333, 0.6667, 0.4827], ["N", 0.3333, 0.1667, 0.4827], ["N", 0.5, 0.5, 0.4827], ["N", 0.6667, 0.8333, 0.4827], ["N", 0.5, 0.0, 0.4827], ["N", 0.6667, 0.3333, 0.4827], ["N", 0.8333, 0.6667, 0.4827], ["N", 0.8333, 0.1667, 0.4827], ["Ga", 0.0, 0.5, 0.4447], ["Ga", 0.1667, 0.8333, 0.4447], ["Ga", 0.0, 0.0, 0.4447], ["Ga", 0.1667, 0.3333, 0.4447], ["Ga", 0.3333, 0.6667, 0.4447], ["Ga", 0.3333, 0.1667, 0.4447], ["Ga", 0.5, 0.5, 0.4447], ["Ga", 0.6667, 0.8333, 0.4447], ["Ga", 0.5, 0.0, 0.4447], ["Ga", 0.6667, 0.3333, 0.4447], ["Ga", 0.8333, 0.6667, 0.4447], ["Ga", 0.8333, 0.1667, 0.4447], ["N", 0.1667, 0.6667, 0.4322], ["N", 0.3333, 1.0, 0.4322], ["N", 0.1667, 0.1667, 0.4322], ["N", 0.3333, 0.5, 0.4322], ["N", 0.5, 0.8333, 0.4322], ["N", 0.5, 0.3333, 0.4322], ["N", 0.6667, 0.6667, 0.4322], ["N", 0.8333, 1.0, 0.4322], ["N", 0.6667, 0.1667, 0.4322], ["N", 0.8333, 0.5, 0.4322], ["N", 0.0, 0.8333, 0.4322], ["N", 1.0, 0.3333, 0.4322], ["Ga", 0.1667, 0.6667, 0.3941], ["Ga", 0.3333, 1.0, 0.3941], ["Ga", 0.1667, 0.1667, 0.3941], ["Ga", 0.3333, 0.5, 0.3941], ["Ga", 0.5, 0.8333, 0.3941], ["Ga", 0.5, 0.3333, 0.3941], ["Ga", 0.6667, 0.6667, 0.3941], ["Ga", 0.8333, 1.0, 0.3941], ["Ga", 0.6667, 0.1667, 0.3941], ["Ga", 0.8333, 0.5, 0.3941], ["Ga", 0.0, 0.8333, 0.3941], ["Ga", 1.0, 0.3333, 0.3941], ["N", 0.0, 0.5, 0.3817], ["N", 0.1667, 0.8333, 0.3817], ["N", 0.0, 0.0, 0.3817], ["N", 0.1667, 0.3333, 0.3817], ["N", 0.3333, 0.6667, 0.3817], ["N", 0.3333, 0.1667, 0.3817], ["N", 0.5, 0.5, 0.3817], ["N", 0.6667, 0.8333, 0.3817], ["N", 0.5, 0.0, 0.3817], ["N", 0.6667, 0.3333, 0.3817], ["N", 0.8333, 0.6667, 0.3817], ["N", 0.8333, 0.1667, 0.3817], ["Ga", 0.0, 0.5, 0.3436], ["Ga", 0.1667, 0.8333, 0.3436], ["Ga", 0.0, 0.0, 0.3436], ["Ga", 0.1667, 0.3333, 0.3436], ["Ga", 0.3333, 0.6667, 0.3436], ["Ga", 0.3333, 0.1667, 0.3436], ["Ga", 0.5, 0.5, 0.3436], ["Ga", 0.6667, 0.8333, 0.3436], ["Ga", 0.5, 0.0, 0.3436], ["Ga", 0.6667, 0.3333, 0.3436], ["Ga", 0.8333, 0.6667, 0.3436], ["Ga", 0.8333, 0.1667, 0.3436], ["N", 0.1667, 0.6667, 0.3312], ["N", 0.3333, 1.0, 0.3312], ["N", 0.1667, 0.1667, 0.3312], ["N", 0.3333, 0.5, 0.3312], ["N", 0.5, 0.8333, 0.3312], ["N", 0.5, 0.3333, 0.3312], ["N", 0.6667, 0.6667, 0.3312], ["N", 0.8333, 1.0, 0.3312], ["N", 0.6667, 0.1667, 0.3312], ["N", 0.8333, 0.5, 0.3312], ["N", 0.0, 0.8333, 0.3312], ["N", 1.0, 0.3333, 0.3312], ["H", 0.3333, 1.0, 0.3113], ["H", 0.1667, 0.1667, 0.3113], ["H", 0.3333, 0.5, 0.3113], ["H", 0.5, 0.8333, 0.3113], ["H", 0.6667, 0.6667, 0.3113], ["H", 0.6667, 0.1667, 0.3113], ["H", 0.8333, 0.5, 0.3113], ["H", 0.0, 0.8333, 0.3113], ["H", 1.0, 0.3333, 0.3113], ["Ga", 0.0157, 0.4997, 0.0029], ["Ga", 0.1442, 0.824, 0.9995], ["Ga", 0.0022, 0.0078, 0.9981], ["Ga", 0.1658, 0.3474, 0.0006], ["Ga", 0.317, 0.6513, 0.0012], ["Ga", 0.3318, 0.1801, 0.9985], ["Ga", 0.5046, 0.4962, 0.0072], ["Ga", 0.6583, 0.8162, 0.9955], ["Ga", 0.4807, 0.9859, 0.9965], ["Ga", 0.6699, 0.3292, 0.999], ["Ga", 0.8551, 0.6663, 0.0017], ["Ga", 0.8214, 0.1591, 0.9989], ["N", 0.1674, 0.6749, 0.0144], ["N", 0.3188, 0.9993, 0.0097], ["N", 0.1641, 0.1766, 0.0118], ["N", 0.3398, 0.4996, 0.0142], ["N", 0.4925, 0.8217, 0.0099], ["N", 0.5054, 0.3305, 0.0138], ["N", 0.6773, 0.6617, 0.0119], ["N", 0.8241, 0.9907, 0.01], ["N", 0.6516, 0.1543, 0.0116], ["N", 0.8403, 0.4932, 0.0128], ["N", 0.9972, 0.8446, 0.0146], ["N", 0.9913, 0.3234, 0.0138], ["Ga", 0.167, 0.6688, 0.0517], ["Ga", 0.3313, 0.9999, 0.0488], ["Ga", 0.1657, 0.1673, 0.0498], ["Ga", 0.3327, 0.4997, 0.052], ["Ga", 0.5001, 0.8329, 0.0489], ["Ga", 0.5007, 0.3306, 0.0514], ["Ga", 0.6705, 0.6693, 0.0506], ["Ga", 0.8324, 0.9984, 0.0487], ["Ga", 0.6643, 0.1644, 0.0494], ["Ga", 0.8334, 0.4983, 0.0506], ["Ga", 0.0007, 0.836, 0.0513], ["Ga", 0.998, 0.3308, 0.0511], ["N", 0.0, 0.5, 0.063], ["N", 0.1667, 0.8333, 0.063], ["N", 0.0, 0.0, 0.063], ["N", 0.1667, 0.3333, 0.063], ["N", 0.3333, 0.6667, 0.063], ["N", 0.3333, 0.1667, 0.063], ["N", 0.5, 0.5, 0.063], ["N", 0.6667, 0.8333, 0.063], ["N", 0.5, 0.0, 0.063], ["N", 0.6667, 0.3333, 0.063], ["N", 0.8333, 0.6667, 0.063], ["N", 0.8333, 0.1667, 0.063], ["Ga", 0.0, 0.5, 0.101], ["Ga", 0.1667, 0.8333, 0.101], ["Ga", 0.0, 0.0, 0.101], ["Ga", 0.1667, 0.3333, 0.101], ["Ga", 0.3333, 0.6667, 0.101], ["Ga", 0.3333, 0.1667, 0.101], ["Ga", 0.5, 0.5, 0.101], ["Ga", 0.6667, 0.8333, 0.101], ["Ga", 0.5, 0.0, 0.101], ["Ga", 0.6667, 0.3333, 0.101], ["Ga", 0.8333, 0.6667, 0.101], ["Ga", 0.8333, 0.1667, 0.101], ["N", 0.1667, 0.6667, 0.1135], ["N", 0.3333, 1.0, 0.1135], ["N", 0.1667, 0.1667, 0.1135], ["N", 0.3333, 0.5, 0.1135], ["N", 0.5, 0.8333, 0.1135], ["N", 0.5, 0.3333, 0.1135], ["N", 0.6667, 0.6667, 0.1135], ["N", 0.8333, 1.0, 0.1135], ["N", 0.6667, 0.1667, 0.1135], ["N", 0.8333, 0.5, 0.1135], ["N", 0.0, 0.8333, 0.1135], ["N", 1.0, 0.3333, 0.1135], ["Ga", 0.1667, 0.6667, 0.1515], ["Ga", 0.3333, 1.0, 0.1515], ["Ga", 0.1667, 0.1667, 0.1515], ["Ga", 0.3333, 0.5, 0.1515], ["Ga", 0.5, 0.8333, 0.1515], ["Ga", 0.5, 0.3333, 0.1515], ["Ga", 0.6667, 0.6667, 0.1515], ["Ga", 0.8333, 1.0, 0.1515], ["Ga", 0.6667, 0.1667, 0.1515], ["Ga", 0.8333, 0.5, 0.1515], ["Ga", 0.0, 0.8333, 0.1515], ["Ga", 1.0, 0.3333, 0.1515], ["N", 0.0, 0.5, 0.164], ["N", 0.1667, 0.8333, 0.164], ["N", 0.0, 0.0, 0.164], ["N", 0.1667, 0.3333, 0.164], ["N", 0.3333, 0.6667, 0.164], ["N", 0.3333, 0.1667, 0.164], ["N", 0.5, 0.5, 0.164], ["N", 0.6667, 0.8333, 0.164], ["N", 0.5, 0.0, 0.164], ["N", 0.6667, 0.3333, 0.164], ["N", 0.8333, 0.6667, 0.164], ["N", 0.8333, 0.1667, 0.164], ["Ga", 0.0, 0.5, 0.202], ["Ga", 0.1667, 0.8333, 0.202], ["Ga", 0.0, 0.0, 0.202], ["Ga", 0.1667, 0.3333, 0.202], ["Ga", 0.3333, 0.6667, 0.202], ["Ga", 0.3333, 0.1667, 0.202], ["Ga", 0.5, 0.5, 0.202], ["Ga", 0.6667, 0.8333, 0.202], ["Ga", 0.5, 0.0, 0.202], ["Ga", 0.6667, 0.3333, 0.202], ["Ga", 0.8333, 0.6667, 0.202], ["Ga", 0.8333, 0.1667, 0.202], ["N", 0.1667, 0.6667, 0.2145], ["N", 0.3333, 1.0, 0.2145], ["N", 0.1667, 0.1667, 0.2145], ["N", 0.3333, 0.5, 0.2145], ["N", 0.5, 0.8333, 0.2145], ["N", 0.5, 0.3333, 0.2145], ["N", 0.6667, 0.6667, 0.2145], ["N", 0.8333, 1.0, 0.2145], ["N", 0.6667, 0.1667, 0.2145], ["N", 0.8333, 0.5, 0.2145], ["N", 0.0, 0.8333, 0.2145], ["N", 1.0, 0.3333, 0.2145], ["H", 0.3333, 1.0, 0.2343], ["H", 0.1667, 0.1667, 0.2343], ["H", 0.3333, 0.5, 0.2343], ["H", 0.5, 0.8333, 0.2343], ["H", 0.6667, 0.6667, 0.2343], ["H", 0.6667, 0.1667, 0.2343], ["H", 0.8333, 0.5, 0.2343], ["H", 0.0, 0.8333, 0.2343], ["H", 1.0, 0.3333, 0.2343], ["O", 0.7491, 0.1399, 0.659], ["Sr", 0.1373, 0.5502, 0.8264], ["O", 0.5388, 0.9933, 0.5815], ["Sr", 0.3443, 0.5351, 0.6083], ["O", 0.3975, 0.2952, 0.8129], ["O", 0.1322, 0.6177, 0.9151], ["Sr", 0.0065, 0.5325, 0.6109], ["Sr", 0.6194, 0.1414, 0.9376], ["O", 0.7881, 0.4335, 0.6362], ["Sr", 0.373, 0.2288, 0.5996], ["Sr", 0.2899, 0.36, 0.7151], ["O", 0.033, 0.0158, 0.9626], ["Sr", 0.8178, 0.8233, 0.8353], ["Mg", 0.8738, 0.0586, 0.6601], ["O", 0.391, 0.5863, 0.89], ["O", 0.3791, 0.2113, 0.6967], ["O", 0.2393, 0.9847, 0.804], ["Sr", 0.2577, 0.1114, 0.9332], ["Sr", 0.2457, 0.6622, 0.7191], ["Sr", 0.0049, 0.882, 0.7769], ["O", 0.1373, 0.4877, 0.642], ["O", 0.6802, 0.2219, 0.8491], ["Sr", 0.9593, 0.4647, 0.7545], ["Mg", 0.5565, 0.8325, 0.8113], ["O", 0.4997, 0.9047, 0.8995], ["Sr", 0.4622, 0.5344, 0.8313], ["O", 0.8054, 0.2422, 0.7344], ["O", 0.0427, 0.8651, 0.6935], ["O", 0.1866, 0.2986, 0.5835], ["Sr", 0.4496, 0.0886, 0.8336], ["O", 0.726, 0.8471, 0.7942], ["Sr", 0.082, 0.4163, 0.8865], ["Sr", 0.287, 0.9893, 0.7181], ["Mg", 0.3262, 0.1594, 0.7827], ["O", 0.4604, 0.8451, 0.7413], ["O", 0.1424, 0.1597, 0.7754], ["O", 0.0892, 0.9499, 0.8594], ["O", 0.4443, 0.7416, 0.6396], ["O", 0.9591, 0.5573, 0.7102], ["O", 0.0591, 0.7651, 0.6288], ["Sr", 0.5477, 0.2969, 0.6605], ["O", 0.2598, 0.7901, 0.8495], ["O", 0.9899, 0.7014, 0.9734], ["O", 0.9139, 0.0779, 0.8491], ["Sr", 0.8596, 0.7981, 0.9427], ["Sr", 0.9484, 0.1422, 0.9335], ["Mg", 0.9076, 0.925, 0.7002], ["O", 0.7869, 0.5885, 0.9177], ["Sr", 0.1446, 0.1659, 0.8257], ["O", 0.1215, 0.7782, 0.7497], ["Sr", 0.1923, 0.3132, 0.6569], ["Sr", 0.6206, 0.7432, 0.7512], ["Mg", 0.0232, 0.8412, 0.5967], ["O", 0.8398, 0.2681, 0.9087], ["O", 0.8718, 0.8448, 0.7361], ["O", 0.6343, 0.7437, 0.9622], ["O", 0.665, 0.5624, 0.8559], ["O", 0.9266, 0.3936, 0.7995], ["O", 0.2963, 0.8193, 0.6815], ["O", 0.4753, 0.4885, 0.7464], ["Sr", 0.3513, 0.3534, 0.8816], ["Sr", 0.6863, 0.5286, 0.6067], ["O", 0.5804, 0.803, 0.849], ["O", 0.8507, 0.9318, 0.9039], ["Sr", 0.8987, 0.6261, 0.6685], ["O", 0.3242, 0.5449, 0.6877], ["O", 0.1399, 0.1994, 0.9023], ["O", 0.4372, 0.951, 0.962], ["O", 0.4312, 0.1408, 0.754], ["Mg", 0.4108, 0.7706, 0.8702], ["Sr", 0.3167, 0.8355, 0.78], ["Sr", 0.6461, 0.7036, 0.89], ["O", 0.4785, 0.2782, 0.9102], ["Sr", 0.3473, 0.8625, 0.6082], ["O", 0.4194, 0.0922, 0.6312], ["O", 0.0259, 0.1135, 0.6352], ["O", 0.9589, 0.7303, 0.8151], ["Sr", 0.3694, 0.7347, 0.9316], ["O", 0.664, 0.5066, 0.6875], ["O", 0.7494, 0.872, 0.6765], ["Mg", 0.0065, 0.0405, 0.8795], ["O", 0.6237, 0.3189, 0.5824], ["Sr", 0.6037, 0.0779, 0.757], ["Sr", 0.1976, 0.9572, 0.6568], ["Sr", 0.8959, 0.3208, 0.6897], ["O", 0.3556, 0.2682, 0.967], ["Sr", 0.8031, 0.4868, 0.8259], ["O", 0.8882, 0.6604, 0.5804], ["Sr", 0.804, 0.1648, 0.8178], ["Sr", 0.5527, 0.9274, 0.672], ["Sr", 0.9734, 0.1615, 0.7425], ["O", 0.5055, 0.5156, 0.5808], ["O", 0.9639, 0.514, 0.861], ["Sr", 0.2936, 0.4302, 0.7771], ["O", 0.875, 0.2067, 0.5839], ["Sr", 0.7183, 0.055, 0.8779], ["O", 0.2036, 0.9173, 0.579], ["O", 0.2134, 0.3951, 0.8438], ["Sr", 0.7209, 0.3916, 0.8845], ["O", 0.1412, 0.417, 0.7427], ["O", 0.9711, 0.9746, 0.5818], ["Sr", 0.6864, 0.1808, 0.6129], ["O", 0.684, 0.3581, 0.9641], ["O", 0.9985, 0.1494, 0.6947], ["O", 0.4343, 0.4041, 0.6361], ["O", 0.3776, 0.6575, 0.8001], ["O", 0.8217, 0.1836, 0.9645], ["O", 0.5533, 0.0035, 0.8024], ["Mg", 0.0042, 0.1472, 0.5988], ["Sr", 0.5614, 0.45, 0.9436], ["Sr", 0.5836, 0.3697, 0.7264], ["O", 0.2542, 0.6438, 0.5805], ["Mg", 0.1366, 0.8558, 0.8321], ["O", 0.1691, 0.5031, 0.9776], ["Sr", 0.0614, 0.7245, 0.8838], ["Mg", 0.9778, 0.7376, 0.723], ["Sr", 0.5562, 0.626, 0.6684], ["Sr", 0.9274, 0.4913, 0.9421], ["Mg", 0.2764, 0.65, 0.6613]]}, "definitions": "The barrier for holes is the channel's valence edge less the insulator's, and that for electrons is the insulator's conduction edge less the channel's. By our own rule, the glass's valence edge passes over one filled level for every 20 anions, which in oxides usually puts it 0.2 to 0.7 eV under the highest, and with nitrogen can put it further. Its conduction edge passes over up to as many empty levels that are spread over fewer than ten atoms.", "run_times": ["r²SCAN and HSE06 on the channel's crystal (4 atoms): 11 s on 16 vCPUs (Intel Xeon).", "melt, quench and vibrations of the glass with PET-MAD, 6 runs (110 atoms): 1,701 to 2,383 s each on 4 vCPUs (AMD EPYC).", "r²SCAN relaxation of the glass in the DFT code, 6 runs (110 atoms): 141 to 866 s each on 16 vCPUs (AMD EPYC, Intel Xeon).", "levels of the glass in the DFT code, once with HSE06 and twice with dielectric-dependent PBE0, 6 runs (110 atoms): 374 to 1,524 s each on 16 vCPUs (AMD EPYC, Intel Xeon).", "melt and quench of the insulator on the channel with PET-MAD, 10 runs (287 atoms): 663 to 1,899 s each on 16 vCPUs (AMD EPYC, Intel Xeon).", "r²SCAN relaxation of the stack in the DFT code, 10 runs (377 atoms): 468 to 1,275 s each on 16 vCPUs (AMD EPYC, Intel Xeon)."]}